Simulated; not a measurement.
{"property": "capture of carriers at a defect's level", "host": "Hf₀.₅Zr₀.₅O₂ in hafnia's polar orthorhombic form, with Hf and Zr in alternate (001) planes", "formula": "HfZrO4", "space_group": "Pc", "defect": "C on a site of O next to W on a site of Hf", "symbol": "C_O–W_Hf", "level": "(0/-1)", "lies_on": "site 2 of O's 4 kinds (2 Hf and 1 Zr at a mean 2.11 Å in the crystal)", "method": "Every value is calculated by DFT, and not measured, in our plane-wave PAW DFT code. Each is under its method's name: the screened hybrid HSE06; DD-r²SCAN, which is r²SCAN with a share of 1/ε∞ = 0.205 of unscreened exact exchange; the middle-range hybrid HISS; or plain r²SCAN, whose gap is too narrow. The cell has 144 sites, on r²SCAN's lattice, with one mean-value k-point and smooth cutoffs centred on 510 eV (HSE06 and HISS) and 540 eV (DD-r²SCAN and r²SCAN). Each charge's start came from a search of many sites, shapes and spins in r²SCAN and HSE06, on an earlier build. HSE06 relaxed those starts. To find two states that a downhill path joins, one charge's structure is then given the other charge and relaxed. Each method relaxed both states at those spins, and followed each along the line through the minima, with closed shells kept unpolarised. Lower electronic states were searched for at both minima's structures, and not at the other points. The points take a looser SCF tolerance than the default, which moved a test's energy by under 0.2 meV. Where the carrier leaves its orbital on the defect, the difference of the two curves is extended as a straight line. Levels have Kumagai and Oba's correction (Phys. Rev. B 89, 195205), and count from that method's own band edges. The ions beyond the cell are added, as a second vibration that a point charge displaces, to the relaxation energies, Huang–Rhys factors, light, barriers and cross-sections. Cross-sections follow Alkauskas, Yan and Van de Walle (Phys. Rev. B 90, 075202), on each method's anharmonic curves. All take HSE06's electron–phonon coupling with the bands within 26 meV of the edge, uncorrected for the cell's charge, and a point charge's Sommerfeld factor at HSE06's harmonic mean mass. That analysis is by our own code. There is no spin–orbit coupling, dispersion term, vibrational entropy or narrowing of the gap by vibrations.", "lab_check": {"result": "This kind missed most of the marks that were set before it was compared with measurements. Only its levels passed. The figures are HSE06's, mostly for Si, Ge and GaN, and no gate oxide or silicon nitride was checked.", "levels": "Passed in HSE06 and DD-r²SCAN, and missed in the other two. 55 of 57 were found, and missed by 0.13 eV on average (10% of the gap), and by up to 0.67. DD-r²SCAN's missed by 0.13, HISS's by 0.18 and r²SCAN's by 0.28. Differences within a host missed by 0.14 eV, which is 90% of their mean size, though those over 0.2 eV had the right sign in 93% of pairs. The only three in oxides (Ga₂O₃ and ZnO) were all about 0.4 eV too shallow (34 to 71% of their depth). HSE06's gaps of GaN and AlN are 8% too narrow, and the other hybrids' 5 to 16% too wide. Oxides' gaps may be further off.", "relaxation_energies": "Missed. 20 were too large by 0.17 eV on average (53% of the measured mean), as an offset and not a factor, and the other hybrids' were larger still. In GaN about 0.07 eV of that comes from how the measured ones are defined. Changes within a host were good to 28%, and those over 0.1 eV had the right sign in 96% of pairs. Ten phonon energies were 37% too low, largely as they leave out the ions beyond the cell.", "light": "Missed. All 16 energies were too low, by 0.45 eV on average (17%; DD-r²SCAN's missed by 12% and HISS's by 11%) and by up to 1.3 in ZnO, though changes over 0.2 eV within a host all had the right sign. Ten widths in GaN were within 11% on average, but their order was unreliable.", "cross_sections": "Missed badly. 30 of 44 got a value. The 16 that release under three times their relaxation energy were off by a median factor of 10, and by up to 10⁵. The other 14 were off by a median factor of about 6,000, and by up to 10¹⁰ or more, nearly all too low, as were all 7 at attractive centres.", "barriers": "Missed. The cross-sections' own had a value for only 11, which missed by 0.02 eV on average, or as much as their size. Of the 16 classical barriers on the curves, 8 were under 0.1 eV, and the rest were 0.12 to 2.3 eV. So a high barrier or a small cross-section here doesn't show that the real capture is slow."}, "known_error": "A random sample, of 69 levels of 25 defects, was repeated in HSE06 in a cell about twice as large, at one k-point. In gaps over 2 eV the levels moved by 0.3% of the gap on average, the relaxation energies by 1.5% of their mean and the barriers by 5% of theirs. In narrower gaps those were 1.3%, 7% and 27%, the last mostly in a few cases. Cross-sections typically moved under twofold, but at worst by over 10⁵ (in Ge). By the later, fuller set of those repeats, about one in nine distances between the minima, and one in seven Huang–Rhys factors, moved by 10% or more. Searching 26 crossings in all coordinates changed their barriers by about 20% of their mean, and lowered 5 by over 0.1 eV. In a small cell, VASP's HSE06 repeated 172 sums of the two relaxation energies to 0.3% of their mean in the wider gaps, and to 0.5% in the narrower. In one more it ended in another electronic state, and was 55% higher. A barrier that rests on an extended curve is rough. Searching 61 defects again, with three times the random moves, found a lower state at 7 of their 183 stable charges (4%).", "definitions": "Q is the mass-weighted distance along the straight line from the higher charge's minimum (x = 0) to the lower's (x = 1). A charge's relaxation energy is its energy at the other's structure above its own minimum. Its phonon energy is from the cell's curvature along Q about that minimum, and its Huang–Rhys factor counts the phonons in its relaxation. A barrier on the curves is the least classical energy at which the two states meet, with the carrier at its band's edge. Tunnelling or a crossing off the line can make a real activation energy far lower, and a repulsive centre's field adds to it. Marcus's is (released − λ)²/4λ, for the mean relaxation energy λ, where the two are within twofold. A capture is inverted if it releases more than the final charge's relaxation energy. Light's energies are vertical ones, between the level and that band's edge. They're given where they lie in the gap and both charges keep the carrier on the defect, and don't show that it glows. A width is at half height, for a Gaussian. It takes one vibration along the line for all those in the cell, and so is narrower than they would give wherever soft and stiff ones both take part. A cross-section is for direct capture by many phonons alone, into one final structure, and is the coefficient over √(3kT/m), with the density-of-states mass. It leaves out capture through excited or hydrogen-like states, other vibrations, Auger capture and light, so a real one can be far larger. The carrier is taken to be in its band, though many oxides trap holes by themselves. A host's atom between the sites, with an empty site beside it, has sometimes just swung aside by about 1 Å, with its bonds whole. A small v is a vacancy.", "notes_with_values_in_HSE06_unless_they_name_another_method": ["In this host HSE06 traps a hole with no defect, about 0.35 eV from its band's edge. So a defect binds one only by as much as its level is deeper than that.", "Some of these results are doubtful; see the notes after them."], "band_gap_eV": {"HSE06": 5.62, "DD-r²SCAN": 6.33, "HISS": 6.49, "r²SCAN": 4.47}, "level_above_valence_band_eV": {"HSE06": 4.22, "DD-r²SCAN": 4.51, "HISS": 4.73, "r²SCAN": 3.53}, "distance_between_the_minima_u½Å": {"HSE06": 3.83, "DD-r²SCAN": 3.74, "HISS": 3.67, "r²SCAN": 3.79}, "longest_move_of_an_atom_Å": {"HSE06": 0.32, "DD-r²SCAN": 0.31, "HISS": 0.32, "r²SCAN": 0.3}, "part_of_each_relaxation_energy_from_ions_beyond_the_cell_eV": 0.29, "states": [{"charge": 0, "net_spin_μB": 0, "structure_in_HSE06": "One C lies on a 3-fold site of O, with 1 W at 1.77 Å, 1 Hf at 2.29 Å, 1 Zr at 2.31 Å and 8 O at 2.69 to 2.94 Å. One W lies on a 7-fold site of Hf, with 1 C at 1.77 Å and 6 O at 2.02 to 2.44 Å. Those two atoms are 1.77 Å apart.", "relaxation_energy_eV": {"HSE06": 1.01, "DD-r²SCAN": 1.03, "HISS": 1.05, "r²SCAN": 0.97}, "phonon_energy_meV": {"HSE06": 25, "DD-r²SCAN": 25, "HISS": 26, "r²SCAN": 24}, "Huang_Rhys_factor": {"HSE06": 33.0, "DD-r²SCAN": 33.0, "HISS": 33.0, "r²SCAN": 32.0}}, {"charge": -1, "net_spin_μB": 1, "structure_in_HSE06": "One C lies on a 3-fold site of O, with 1 W at 1.80 Å, 1 Hf at 2.24 Å, 1 Zr at 2.27 Å and 4 O at 2.71 to 2.90 Å. One W lies on a 7-fold site of Hf, with 1 C at 1.80 Å and 5 O at 2.02 to 2.37 Å. Those two atoms are 1.80 Å apart.", "relaxation_energy_eV": {"HSE06": 1.06, "DD-r²SCAN": 1.12, "HISS": 1.19, "r²SCAN": 0.9}, "phonon_energy_meV": {"HSE06": 22, "DD-r²SCAN": 23, "HISS": 24, "r²SCAN": 21}, "Huang_Rhys_factor": {"HSE06": 38.0, "DD-r²SCAN": 39.0, "HISS": 41.0, "r²SCAN": 33.0}}], "electron_capture": {"reaction": "C_O–W_Hf(0) + e⁻ → C_O–W_Hf(-1)", "centre": "neutral", "energy_released_eV": {"HSE06": 1.4, "DD-r²SCAN": 1.82, "HISS": 1.76, "r²SCAN": 0.94}, "barrier_on_the_curves_eV": {"HSE06": 0.04, "r²SCAN": 0.0}, "Marcus's_barrier_eV": {"HSE06": 0.03, "DD-r²SCAN": 0.13, "HISS": 0.09, "r²SCAN": 0.0}, "emitted_light_eV": {"HSE06": 0.34, "DD-r²SCAN": 0.7, "HISS": 0.57}, "its_width_at_0_K_eV": {"DD-r²SCAN": 0.46}, "absorbed_light_that_frees_the_carrier_eV": {"HSE06": 2.4, "DD-r²SCAN": 2.85, "HISS": 2.82, "r²SCAN": 1.91}, "doubts_on_the_cross_section": "With the coupling at C_O–W_Hf(0) instead, HSE06 gives 6.9e-17 cm².", "direct_multiphonon_cross_section_at_300_K_cm²": {"HSE06": 1.5e-15, "DD-r²SCAN": 7.1e-17, "HISS": 3.1e-16, "r²SCAN": 4.5e-15}, "its_range_among_the_hybrids_in_decades": 1.3, "in_HSE06": {"coupling_eV_per_u½Å": 0.0096, "coupling_taken_at": "C_O–W_Hf(-1)", "Sommerfeld_factor_at_300_K": 1.0, "coefficient_at_300_K_cm³_per_s": 1.3e-08, "cross_section_cm²": {"150 K": 1.7e-15, "450 K": 1.4e-15}, "its_activation_energy_near_300_K_eV": 0.0}}, "hole_capture": {"reaction": "C_O–W_Hf(-1) + h⁺ → C_O–W_Hf(0)", "centre": "attractive", "energy_released_eV": {"HSE06": 4.22, "DD-r²SCAN": 4.51, "HISS": 4.73, "r²SCAN": 3.53}, "barrier_rests_on_an_extended_curve_in": "r²SCAN", "barrier_on_the_curves_eV": {"HSE06": "over 2.5", "DD-r²SCAN": "over 2.5", "HISS": "over 2.5", "r²SCAN": "over 2.5"}, "Marcus's_barrier_eV": {"HSE06": 2.45, "DD-r²SCAN": "over 2.5", "HISS": "over 2.5", "r²SCAN": 1.8}, "emitted_light_eV": {"HSE06": 3.21, "DD-r²SCAN": 3.48, "HISS": 3.68, "r²SCAN": 2.56}, "its_width_at_0_K_eV": {"HSE06": 0.44, "DD-r²SCAN": 0.44, "HISS": 0.45, "r²SCAN": 0.43}, "absorbed_light_that_frees_the_carrier_eV": {"HSE06": 5.28, "DD-r²SCAN": 5.63, "HISS": 5.92, "r²SCAN": 4.43}, "doubts_on_the_cross_section": "In HSE06 the capture releases over three times its relaxation energy, where one vibration gives far too little, and other routes usually take over. An attractive centre often captures much faster through its hydrogen-like states.", "direct_multiphonon_cross_section_at_300_K_cm²": {"HSE06": "under 1e-24", "DD-r²SCAN": "under 1e-24", "HISS": "under 1e-24", "r²SCAN": "under 1e-24"}, "in_HSE06": {"coupling_eV_per_u½Å": 0.017, "coupling_taken_at": "C_O–W_Hf(0)", "Sommerfeld_factor_at_300_K": 9.0}}, "agreement_between_methods": {"the_level_lies": {"in the gap's upper half": "HSE06, DD-r²SCAN, HISS and r²SCAN"}, "the_lower_barrier_on_the_curves_is": {"the electron's": "HSE06, DD-r²SCAN, HISS and r²SCAN"}, "the_electron's_capture_is": {"inverted": "HSE06, DD-r²SCAN, HISS and r²SCAN"}, "the_hole's_capture_is": {"inverted": "HSE06, DD-r²SCAN, HISS and r²SCAN"}, "range_of_λ_among_the_hybrids_as_percent_of_its_mean": 8}, "atoms_in_HSE06": {"orbital_that_takes_the_carrier": "By Löwdin's projections at x = 0.5 and one k-point, which can make like atoms differ, it has 70% on W1 (mostly d), and 1% on the half of the atoms that is furthest from the defect.", "bonds_and_near_distances_that_change_most_Å_from_0_to_-1": ["O5–W1 2.317 → 2.847", "O2–W1 2.048 → 2.161", "Zr4–O5 2.226 → 2.119", "Zr2–O5 2.117 → 2.020", "Hf2–O5 2.082 → 2.010", "O6–W1 2.442 → 2.370"], "columns": "atom | place at x = 0, in Å from the defect's middle | move to x = 1, in Å | moments at x = 0 and 1, in μB | Bader charges likewise", "nearest_atoms": ["C1 | -0.41 0.71 -0.34 | -0.02 0.00 0.01 | 0.00 -0.06 | -1.31 -1.50", "W1 | 0.41 -0.71 0.34 | 0.16 0.12 0.09 | 0.00 0.85 | 2.55 2.28", "O1 | 0.93 0.12 2.10 | 0.02 0.04 0.17 | 0.00 0.04 | -1.32 -1.33", "O2 | -0.88 -1.72 1.57 | 0.00 -0.04 -0.06 | 0.00 0.02 | -1.34 -1.36", "O3 | 1.39 -2.03 -0.90 | 0.00 -0.03 0.02 | 0.00 0.02 | -1.34 -1.37", "O4 | 2.22 0.15 -0.28 | 0.10 0.03 -0.05 | 0.00 0.03 | -1.33 -1.34", "Hf1 | -2.23 1.92 0.36 | 0.02 -0.03 0.00 | 0.00 -0.01 | 2.72 2.70", "Zr1 | 0.11 1.91 -2.25 | -0.01 -0.04 0.04 | 0.00 -0.01 | 2.67 2.65", "O5 | -1.17 -1.85 -0.91 | -0.19 -0.18 -0.17 | 0.00 0.02 | -1.34 -1.33", "O6 | 1.75 -2.25 1.67 | 0.02 0.05 0.01 | 0.00 0.00 | -1.36 -1.37", "O7 | -1.15 3.25 -0.93 | 0.00 0.00 0.01 | 0.00 0.00 | -1.39 -1.39", "O8 | -3.10 0.24 -0.39 | -0.03 -0.01 0.00 | 0.00 0.00 | -1.37 -1.38", "Zr2 | -2.50 -0.78 -2.16 | -0.03 -0.01 0.00 | 0.00 0.00 | 2.74 2.73", "Zr3 | 0.09 1.88 2.85 | -0.01 0.01 0.01 | 0.00 0.02 | 2.75 2.72", "Zr4 | 0.11 -3.16 -2.17 | -0.02 0.02 0.01 | 0.00 0.01 | 2.74 2.75", "Hf2 | -2.19 -3.16 0.35 | -0.02 -0.01 0.00 | 0.00 0.01 | 2.78 2.77"]}, "curves_in_HSE06": {"columns": "x | Q in u½Å | the cell's energy in eV above its own minimum, of C_O–W_Hf(0) | of C_O–W_Hf(-1). Brackets mark a point that the curve leaves out, as one charge's electrons are changing their state there or before it, and a dash one that wasn't obtained.", "points": ["-1.09 | -4.19 | 2.681 | –", "-0.88 | -3.38 | 1.467 | –", "-0.64 | -2.47 | 0.656 | (2.026)", "-0.40 | -1.53 | 0.214 | 1.457", "0.00 | 0.00 | 0.000 | 0.776", "0.25 | 0.96 | 0.058 | 0.457", "0.50 | 1.91 | 0.209 | 0.211", "0.75 | 2.87 | 0.431 | 0.054", "1.00 | 3.83 | 0.720 | 0.000", "1.40 | 5.37 | 1.335 | 0.144", "1.83 | 6.99 | 2.197 | 0.595", "2.28 | 8.71 | 3.375 | 1.389", "2.77 | 10.58 | 4.962 | 2.589"]}, "host_crystal": {"primitive_cell_Å": ["0.0000 5.0511 0.0000", "-0.0077 0.0000 5.0781", "5.2654 0.0000 -0.0080"], "supercell_matrix": [[-2, 1, -1], [1, -2, -1], [-1, -2, 1]], "nearest_image_Å": 12.5, "means_over_directions_in_r²SCAN": {"optical_permittivity": 4.88, "static_permittivity": 23.6, "mean_longitudinal_optical_phonon_meV": 83}, "masses_of_one_band_and_valley_in_HSE06": {"electron": {"density_of_states": 1.8, "harmonic_mean": 1.8}, "hole": {"density_of_states": 2.5, "harmonic_mean": 1.7}}}, "notes_on_the_results": {"notes_with_values_in_HSE06_unless_they_name_another_method": ["This C_O–W_Hf(-1) lies 0.06 eV above the lowest that was found at that charge, which lies on site 1 of O's 4 kinds (1 Hf and 2 Zr at a mean 2.11 Å in the crystal). The level between the two charges' lowest states, which needs a change of site, is at 4.16 eV from the valence band's edge."]}, "run_times": ["HSE06 relaxation and search for lower electronic states in our DFT code, 4 runs (144 atoms): 33 to 44 s each on one H100.", "HSE06 in our DFT code: both charges' relaxations, the points of both curves, and the searches for lower electronic states (144 atoms): 238 s on one H100.", "HSE06 relaxation of the perfect supercell, and band edges in the primitive cell, in our DFT code (144 atoms): 24 s on one H200.", "HSE06 electron–phonon couplings with the band edges in our DFT code (144 atoms): 143 s on one H100.", "DD-r²SCAN in our DFT code: both charges' relaxations, the points of both curves, and the searches for lower electronic states (144 atoms): 290 s on one H100.", "DD-r²SCAN relaxation of the perfect supercell, and band edges in the primitive cell, in our DFT code (144 atoms): 24 s on one H200.", "HISS in our DFT code: both charges' relaxations, the points of both curves, and the searches for lower electronic states (144 atoms): 344 s on one H100.", "HISS relaxation of the perfect supercell, and band edges in the primitive cell, in our DFT code (144 atoms): 34 s on one H200.", "r²SCAN in our DFT code: both charges' relaxations, the points of both curves, and the searches for lower electronic states (144 atoms): 1,098 s on 32 vCPUs (Intel Xeon 6975P-C).", "r²SCAN relaxation of the perfect supercell, and band edges in the primitive cell, in our DFT code (144 atoms): 17 s on 32 vCPUs (AMD EPYC)."]}